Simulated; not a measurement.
{"material": "amorphous Mg₀.₆Si₀.₄O₁.₂N₀.₁₃ on 4H-SiC", "family": "amorphous insulators on GaN and silicon carbide", "design": {"channel": "4H-SiC", "host": "Mg", "guest": "Si", "share": 0.4, "nitrogen": 0.1}, "what": "one periodic stack of amorphous Mg₀.₆Si₀.₄O₁.₂N₀.₁₃ and 4H-SiC(0001), with two interfaces", "formula": "Mg30C120H24N8O70Si140", "method": "Quenched from the melt with the learned potential PET-MAD, and partly relaxed in r²SCAN with the channel's inner planes held. The barriers use this stack's line-up, HSE06 edges for the channel, and dielectric-dependent PBE0 edges for the vibrating glass. The channel is two mirrored halves, whose backs are capped with hydrogen and face each other across a gap.", "check_against_measurements": {"summary": "Barriers for holes were compared with 18 photoemission values from three groups, mostly of simple oxides on GaN. A change of insulator within one group's values was 0.63 eV off, against 1.03 eV for predicting no change, but among the metal oxides alone it was hardly better than predicting no change. Barriers for electrons failed the same check (1.6 eV off, no better than no change), and oxynitrides, the interface's own dipole and the other properties are unchecked.", "properties": {"barrier for holes": {"bar": "missed, with an error in a change of 0.63 eV, where 0.5 was allowed and predicting no change gives 1.03", "least_change_taken_as_resolved": "0.65 eV"}}, "failed": {"barrier for electrons": "an error in a change of 1.63 eV, against a bar of 0.50 and 1.60 for predicting no change"}}, "known_limit": "Against 12 measured cases on GaN and SiC, ten of this method's conduction edges were within about 0.8 eV, as often high as low. MgO's was about 3 eV too low, and that of an oxide of Al and Ti 1.5 eV too high. So a change in the barrier for electrons between insulators was no better than predicting none.", "caveats": ["By our own rule, a cell is partly crystallised if its cations' strongest Bragg peak is over half a perfect crystal's. Glassy ones have 0.15 to 0.4 of it, and some lie between.", "The hybrid's gaps of these glasses can miss those of real films by about 2 eV either way. Silica's is 9.9 eV against a measured 8.9 (Afanas'ev and Stesmans, 2000), and MgO's barriers on GaN are 2.3 eV for holes and 0.1 for electrons, against a measured 1.2 and 2.8 (Supardan and colleagues, 2019)."], "why_null": "On GaN, this method put the conduction edge about 3 eV too low for MgO, and 1.5 eV too high for an oxide of Al and Ti, so it gives no barrier for electrons for insulators like those.", "quench_ps": 13.8, "partly_crystallised": false, "strongest_bragg_peak_of_the_cations": 0.295, "barriers_ev": {"electrons": null, "holes": 1.845}, "r2scan_gap_at_one_k_point_ev": 2.385, "largest_force_left_ev_angstrom": 0.044, "structure_from_learned_potential": {"lattice_angstrom": [[9.228, 5.328, 0.0], [-9.228, 5.328, 0.0], [0.0, 0.0, 45.201]], "sites_fractional": [["Si", 0.0069, 0.5017, 0.6064], ["Si", 0.166, 0.8351, 0.6092], ["Si", 0.9998, 0.9992, 0.6045], ["Si", 0.1639, 0.3307, 0.6072], ["Si", 0.3399, 0.6715, 0.6056], ["Si", 0.3281, 0.1642, 0.6082], ["Si", 0.4947, 0.5003, 0.6069], ["Si", 0.6703, 0.8361, 0.6033], ["Si", 0.5033, 0.0017, 0.6041], ["Si", 0.6728, 0.3358, 0.6079], ["Si", 0.8343, 0.6665, 0.6079], ["Si", 0.8349, 0.1674, 0.6045], ["C", 0.1718, 0.6723, 0.5935], ["C", 0.3337, 0.0014, 0.5941], ["C", 0.1679, 0.1672, 0.5921], ["C", 0.3306, 0.4996, 0.5923], ["C", 0.5033, 0.8362, 0.5906], ["C", 0.4996, 0.3327, 0.5957], ["C", 0.6656, 0.6648, 0.5934], ["C", 0.8362, 0.0021, 0.5908], ["C", 0.6686, 0.1698, 0.5917], ["C", 0.8366, 0.5014, 0.5932], ["C", 0.9997, 0.8316, 0.5924], ["C", 0.0007, 0.333, 0.5922], ["Si", 0.1674, 0.6682, 0.5511], ["Si", 0.3326, 0.0001, 0.5511], ["Si", 0.1673, 0.167, 0.5505], ["Si", 0.3325, 0.4997, 0.5506], ["Si", 0.5001, 0.8336, 0.5496], ["Si", 0.4995, 0.3329, 0.5515], ["Si", 0.6665, 0.6659, 0.5508], ["Si", 0.8341, 0.0005, 0.5496], ["Si", 0.6672, 0.1679, 0.5501], ["Si", 0.8339, 0.5003, 0.5511], ["Si", 1.0, 0.8323, 0.5508], ["Si", 0.0002, 0.3333, 0.5505], ["C", 0.1667, 0.5, 0.5368], ["C", 0.3333, 0.8333, 0.5368], ["C", 0.1667, 1.0, 0.5368], ["C", 0.3333, 0.3333, 0.5368], ["C", 0.5, 0.6667, 0.5368], ["C", 0.5, 0.1667, 0.5368], ["C", 0.6667, 0.5, 0.5368], ["C", 0.8333, 0.8333, 0.5368], ["C", 0.6667, 1.0, 0.5368], ["C", 0.8333, 0.3333, 0.5368], ["C", 0.0, 0.6667, 0.5368], ["C", 0.0, 0.1667, 0.5368], ["Si", 0.1667, 0.5, 0.4949], ["Si", 0.3333, 0.8333, 0.4949], ["Si", 0.1667, 1.0, 0.4949], ["Si", 0.3333, 0.3333, 0.4949], ["Si", 0.5, 0.6667, 0.4949], ["Si", 0.5, 0.1667, 0.4949], ["Si", 0.6667, 0.5, 0.4949], ["Si", 0.8333, 0.8333, 0.4949], ["Si", 0.6667, 1.0, 0.4949], ["Si", 0.8333, 0.3333, 0.4949], ["Si", 0.0, 0.6667, 0.4949], ["Si", 0.0, 0.1667, 0.4949], ["C", 0.1667, 0.6667, 0.4809], ["C", 0.3333, 0.0, 0.4809], ["C", 0.1667, 0.1667, 0.4809], ["C", 0.3333, 0.5, 0.4809], ["C", 0.5, 0.8333, 0.4809], ["C", 0.5, 0.3333, 0.4809], ["C", 0.6667, 0.6667, 0.4809], ["C", 0.8333, 0.0, 0.4809], ["C", 0.6667, 0.1667, 0.4809], ["C", 0.8333, 0.5, 0.4809], ["C", 0.0, 0.8333, 0.4809], ["C", 0.0, 0.3333, 0.4809], ["Si", 0.1667, 0.6667, 0.4392], ["Si", 0.3333, 0.0, 0.4392], ["Si", 0.1667, 0.1667, 0.4392], ["Si", 0.3333, 0.5, 0.4392], ["Si", 0.5, 0.8333, 0.4392], ["Si", 0.5, 0.3333, 0.4392], ["Si", 0.6667, 0.6667, 0.4392], ["Si", 0.8333, 0.0, 0.4392], ["Si", 0.6667, 0.1667, 0.4392], ["Si", 0.8333, 0.5, 0.4392], ["Si", 0.0, 0.8333, 0.4392], ["Si", 0.0, 0.3333, 0.4392], ["C", 1.0, 0.5, 0.4254], ["C", 0.1667, 0.8333, 0.4254], ["C", 0.0, 0.0, 0.4254], ["C", 0.1667, 0.3333, 0.4254], ["C", 0.3333, 0.6667, 0.4254], ["C", 0.3333, 0.1667, 0.4254], ["C", 0.5, 0.5, 0.4254], ["C", 0.6667, 0.8333, 0.4254], ["C", 0.5, 1.0, 0.4254], ["C", 0.6667, 0.3333, 0.4254], ["C", 0.8333, 0.6667, 0.4254], ["C", 0.8333, 0.1667, 0.4254], ["Si", 1.0, 0.5, 0.3835], ["Si", 0.1667, 0.8333, 0.3835], ["Si", 0.0, 0.0, 0.3835], ["Si", 0.1667, 0.3333, 0.3835], ["Si", 0.3333, 0.6667, 0.3835], ["Si", 0.3333, 0.1667, 0.3835], ["Si", 0.5, 0.5, 0.3835], ["Si", 0.6667, 0.8333, 0.3835], ["Si", 0.5, 1.0, 0.3835], ["Si", 0.6667, 0.3333, 0.3835], ["Si", 0.8333, 0.6667, 0.3835], ["Si", 0.8333, 0.1667, 0.3835], ["C", 0.1667, 0.6667, 0.3695], ["C", 0.3333, 0.0, 0.3695], ["C", 0.1667, 0.1667, 0.3695], ["C", 0.3333, 0.5, 0.3695], ["C", 0.5, 0.8333, 0.3695], ["C", 0.5, 0.3333, 0.3695], ["C", 0.6667, 0.6667, 0.3695], ["C", 0.8333, 0.0, 0.3695], ["C", 0.6667, 0.1667, 0.3695], ["C", 0.8333, 0.5, 0.3695], ["C", 0.0, 0.8333, 0.3695], ["C", 0.0, 0.3333, 0.3695], ["H", 0.1667, 0.6667, 0.3458], ["H", 0.3333, 0.0, 0.3458], ["H", 0.1667, 0.1667, 0.3458], ["H", 0.3333, 0.5, 0.3458], ["H", 0.5, 0.8333, 0.3458], ["H", 0.5, 0.3333, 0.3458], ["H", 0.6667, 0.6667, 0.3458], ["H", 0.8333, 0.0, 0.3458], ["H", 0.6667, 0.1667, 0.3458], ["H", 0.8333, 0.5, 0.3458], ["H", 0.0, 0.8333, 0.3458], ["H", 0.0, 0.3333, 0.3458], ["Si", 0.0036, 0.5056, 0.9997], ["Si", 0.1685, 0.8424, 0.001], ["Si", 0.002, 0.0079, 0.0024], ["Si", 0.1661, 0.3401, 0.9979], ["Si", 0.331, 0.6705, 0.0001], ["Si", 0.3311, 0.1769, 0.0002], ["Si", 0.5017, 0.5096, 0.0008], ["Si", 0.6692, 0.8339, 0.9994], ["Si", 0.4999, 0.0039, 0.0016], ["Si", 0.6667, 0.3411, 0.9983], ["Si", 0.8434, 0.6789, 0.9998], ["Si", 0.8302, 0.1715, 0.998], ["C", 0.1678, 0.6738, 0.0141], ["C", 0.3341, 0.0087, 0.0141], ["C", 0.1665, 0.1757, 0.0141], ["C", 0.3328, 0.505, 0.0138], ["C", 0.5014, 0.8348, 0.0131], ["C", 0.5006, 0.3411, 0.0136], ["C", 0.6719, 0.6712, 0.0137], ["C", 0.8314, 0.0045, 0.0128], ["C", 0.6672, 0.1734, 0.0135], ["C", 0.8362, 0.5068, 0.012], ["C", 0.0033, 0.8414, 0.0157], ["C", 0.9987, 0.3361, 0.0129], ["Si", 0.1668, 0.6677, 0.0559], ["Si", 0.3333, 0.0017, 0.0559], ["Si", 0.167, 0.1689, 0.0559], ["Si", 0.3327, 0.5004, 0.0556], ["Si", 0.5002, 0.833, 0.0556], ["Si", 0.5002, 0.3346, 0.0555], ["Si", 0.6678, 0.6673, 0.0558], ["Si", 0.8325, 0.0009, 0.0555], ["Si", 0.6673, 0.1684, 0.0554], ["Si", 0.8337, 0.5009, 0.055], ["Si", 0.0005, 0.8343, 0.0566], ["Si", 0.9996, 0.3333, 0.0551], ["C", 0.1667, 0.5, 0.0695], ["C", 0.3333, 0.8333, 0.0695], ["C", 0.1667, 1.0, 0.0695], ["C", 0.3333, 0.3333, 0.0695], ["C", 0.5, 0.6667, 0.0695], ["C", 0.5, 0.1667, 0.0695], ["C", 0.6667, 0.5, 0.0695], ["C", 0.8333, 0.8333, 0.0695], ["C", 0.6667, 1.0, 0.0695], ["C", 0.8333, 0.3333, 0.0695], ["C", 0.0, 0.6667, 0.0695], ["C", 0.0, 0.1667, 0.0695], ["Si", 0.1667, 0.5, 0.1114], ["Si", 0.3333, 0.8333, 0.1114], ["Si", 0.1667, 1.0, 0.1114], ["Si", 0.3333, 0.3333, 0.1114], ["Si", 0.5, 0.6667, 0.1114], ["Si", 0.5, 0.1667, 0.1114], ["Si", 0.6667, 0.5, 0.1114], ["Si", 0.8333, 0.8333, 0.1114], ["Si", 0.6667, 1.0, 0.1114], ["Si", 0.8333, 0.3333, 0.1114], ["Si", 0.0, 0.6667, 0.1114], ["Si", 0.0, 0.1667, 0.1114], ["C", 0.1667, 0.6667, 0.1254], ["C", 0.3333, 0.0, 0.1254], ["C", 0.1667, 0.1667, 0.1254], ["C", 0.3333, 0.5, 0.1254], ["C", 0.5, 0.8333, 0.1254], ["C", 0.5, 0.3333, 0.1254], ["C", 0.6667, 0.6667, 0.1254], ["C", 0.8333, 0.0, 0.1254], ["C", 0.6667, 0.1667, 0.1254], ["C", 0.8333, 0.5, 0.1254], ["C", 0.0, 0.8333, 0.1254], ["C", 0.0, 0.3333, 0.1254], ["Si", 0.1667, 0.6667, 0.1671], ["Si", 0.3333, 0.0, 0.1671], ["Si", 0.1667, 0.1667, 0.1671], ["Si", 0.3333, 0.5, 0.1671], ["Si", 0.5, 0.8333, 0.1671], ["Si", 0.5, 0.3333, 0.1671], ["Si", 0.6667, 0.6667, 0.1671], ["Si", 0.8333, 0.0, 0.1671], ["Si", 0.6667, 0.1667, 0.1671], ["Si", 0.8333, 0.5, 0.1671], ["Si", 0.0, 0.8333, 0.1671], ["Si", 0.0, 0.3333, 0.1671], ["C", 1.0, 0.5, 0.1809], ["C", 0.1667, 0.8333, 0.1809], ["C", 0.0, 0.0, 0.1809], ["C", 0.1667, 0.3333, 0.1809], ["C", 0.3333, 0.6667, 0.1809], ["C", 0.3333, 0.1667, 0.1809], ["C", 0.5, 0.5, 0.1809], ["C", 0.6667, 0.8333, 0.1809], ["C", 0.5, 1.0, 0.1809], ["C", 0.6667, 0.3333, 0.1809], ["C", 0.8333, 0.6667, 0.1809], ["C", 0.8333, 0.1667, 0.1809], ["Si", 1.0, 0.5, 0.2228], ["Si", 0.1667, 0.8333, 0.2228], ["Si", 0.0, 0.0, 0.2228], ["Si", 0.1667, 0.3333, 0.2228], ["Si", 0.3333, 0.6667, 0.2228], ["Si", 0.3333, 0.1667, 0.2228], ["Si", 0.5, 0.5, 0.2228], ["Si", 0.6667, 0.8333, 0.2228], ["Si", 0.5, 1.0, 0.2228], ["Si", 0.6667, 0.3333, 0.2228], ["Si", 0.8333, 0.6667, 0.2228], ["Si", 0.8333, 0.1667, 0.2228], ["C", 0.1667, 0.6667, 0.2368], ["C", 0.3333, 0.0, 0.2368], ["C", 0.1667, 0.1667, 0.2368], ["C", 0.3333, 0.5, 0.2368], ["C", 0.5, 0.8333, 0.2368], ["C", 0.5, 0.3333, 0.2368], ["C", 0.6667, 0.6667, 0.2368], ["C", 0.8333, 0.0, 0.2368], ["C", 0.6667, 0.1667, 0.2368], ["C", 0.8333, 0.5, 0.2368], ["C", 0.0, 0.8333, 0.2368], ["C", 0.0, 0.3333, 0.2368], ["H", 0.1667, 0.6667, 0.2604], ["H", 0.3333, 0.0, 0.2604], ["H", 0.1667, 0.1667, 0.2604], ["H", 0.3333, 0.5, 0.2604], ["H", 0.5, 0.8333, 0.2604], ["H", 0.5, 0.3333, 0.2604], ["H", 0.6667, 0.6667, 0.2604], ["H", 0.8333, 0.0, 0.2604], ["H", 0.6667, 0.1667, 0.2604], ["H", 0.8333, 0.5, 0.2604], ["H", 0.0, 0.8333, 0.2604], ["H", 0.0, 0.3333, 0.2604], ["Mg", 0.4796, 0.1568, 0.9493], ["Mg", 0.7668, 0.1496, 0.7129], ["O", 0.9951, 0.0453, 0.744], ["O", 0.4712, 0.5004, 0.6435], ["O", 0.6763, 0.5948, 0.9206], ["O", 0.6429, 0.9874, 0.6874], ["O", 0.5286, 0.0882, 0.8605], ["O", 0.771, 0.0632, 0.8033], ["O", 0.2716, 0.3116, 0.9017], ["O", 0.0207, 0.6858, 0.8913], ["Mg", 0.5439, 0.7572, 0.876], ["Mg", 0.085, 0.1412, 0.9277], ["O", 0.3711, 0.7561, 0.8594], ["Si", 0.1659, 0.5079, 0.9477], ["O", 0.9209, 0.9007, 0.7968], ["O", 0.9296, 0.6924, 0.705], ["Mg", 0.4789, 0.8606, 0.9373], ["O", 0.4896, 0.9971, 0.9661], ["O", 0.6825, 0.3303, 0.644], ["O", 0.4666, 0.5381, 0.8658], ["Si", 0.4344, 0.6119, 0.6642], ["Mg", 0.2365, 0.6703, 0.7648], ["O", 0.0113, 0.0028, 0.9661], ["N", 0.925, 0.1478, 0.9064], ["O", 0.5045, 0.4812, 0.749], ["O", 0.6403, 0.4589, 0.6909], ["O", 0.379, 0.9025, 0.7692], ["Mg", 0.4674, 0.0275, 0.681], ["O", 0.6122, 0.4486, 0.8116], ["O", 0.6783, 0.8574, 0.6395], ["O", 0.5164, 0.719, 0.9181], ["Mg", 0.3197, 0.2979, 0.7582], ["O", 0.0242, 0.5036, 0.6418], ["O", 0.2055, 0.3694, 0.8462], ["O", 0.7393, 0.4632, 0.8722], ["N", 0.2506, 0.2649, 0.7163], ["O", 0.2169, 0.6471, 0.8082], ["Mg", 0.7592, 0.888, 0.8196], ["O", 0.5687, 0.6861, 0.687], ["N", 0.158, 0.8493, 0.6475], ["Si", 0.0509, 0.022, 0.7764], ["Si", 0.0504, 0.5301, 0.8157], ["O", 0.3728, 0.9207, 0.9071], ["O", 0.7408, 0.9172, 0.8642], ["O", 0.4161, 0.727, 0.7407], ["O", 0.3765, 0.6901, 0.6414], ["Si", 0.8061, 0.1792, 0.9255], ["O", 0.3149, 0.4684, 0.7939], ["O", 0.666, 0.8122, 0.9628], ["Mg", 0.0023, 0.3731, 0.8867], ["O", 0.3509, 0.9119, 0.7132], ["O", 0.0443, 0.9288, 0.9178], ["O", 0.4336, 0.185, 0.7574], ["Mg", 0.6081, 0.0803, 0.7861], ["O", 0.609, 0.2128, 0.6983], ["Si", 0.1701, 0.3367, 0.8092], ["Si", 0.9161, 0.5449, 0.7226], ["O", 0.6394, 0.0559, 0.9146], ["Si", 0.1356, 0.9892, 0.6581], ["Mg", 0.3572, 0.365, 0.9407], ["Mg", 0.0315, 0.8726, 0.8763], ["O", 0.4235, 0.0748, 0.808], ["O", 0.1695, 0.9082, 0.8425], ["Mg", 0.2254, 0.7217, 0.8917], ["O", 0.5185, 0.2181, 0.9096], ["O", 0.9998, 0.5138, 0.8513], ["N", 0.1739, 0.3571, 0.9594], ["Mg", 0.9965, 0.6454, 0.6644], ["Si", 0.3363, 0.3699, 0.8688], ["N", 0.1577, 0.9442, 0.77], ["Si", 0.8512, 0.222, 0.8182], ["Si", 0.0795, 0.1369, 0.7136], ["O", 0.8175, 0.1463, 0.6412], ["O", 0.8782, 0.7066, 0.8472], ["O", 0.5021, 0.5306, 0.9638], ["Si", 0.5114, 0.0746, 0.8956], ["O", 0.6532, 0.3371, 0.9626], ["O", 0.8753, 0.7163, 0.9637], ["Mg", 0.1281, 0.8475, 0.725], ["Mg", 0.7635, 0.4504, 0.7884], ["O", 0.3301, 0.1918, 0.9638], ["O", 0.529, 0.002, 0.6406], ["Si", 0.3387, 0.0358, 0.7758], ["Mg", 0.2992, 0.324, 0.6727], ["Mg", 0.5316, 0.5494, 0.7891], ["O", 0.9579, 0.5924, 0.7998], ["O", 0.8208, 0.1641, 0.9616], ["Mg", 0.5512, 0.2595, 0.8352], ["O", 0.7811, 0.4596, 0.7459], ["N", 0.1566, 0.1821, 0.7954], ["Mg", 0.4344, 0.572, 0.7214], ["O", 0.3755, 0.2602, 0.852], ["O", 0.0059, 0.9994, 0.6408], ["Si", 0.6055, 0.6683, 0.9394], ["O", 0.2947, 0.1448, 0.6465], ["O", 0.8836, 0.2042, 0.8532], ["N", 0.8859, 0.4268, 0.6931], ["O", 0.3003, 0.51, 0.6855], ["Mg", 0.5708, 0.3539, 0.7302], ["O", 0.5846, 0.7033, 0.8185], ["O", 0.1001, 0.9989, 0.6933], ["O", 0.8344, 0.6617, 0.644], ["Mg", 0.0354, 0.3658, 0.6718], ["Mg", 0.3598, 0.9217, 0.841], ["Si", 0.4571, 0.8951, 0.7373], ["Mg", 0.1948, 0.1016, 0.8362], ["Mg", 0.3739, 0.6237, 0.829], ["O", 0.0212, 0.0477, 0.8614], ["Mg", 0.653, 0.574, 0.8461], ["O", 0.3126, 0.6606, 0.963], ["O", 0.1664, 0.532, 0.9125], ["Si", 0.7104, 0.3622, 0.6798], ["Si", 0.6769, 0.9966, 0.6536], ["Si", 0.9039, 0.5888, 0.8664], ["Si", 0.8875, 0.0681, 0.8726], ["Mg", 0.0184, 0.7953, 0.8114], ["O", 0.8394, 0.3369, 0.9144], ["O", 0.0779, 0.628, 0.7378], ["N", 0.0188, 0.3591, 0.8053], ["O", 0.9662, 0.183, 0.6993], ["Mg", 0.7037, 0.4184, 0.9173], ["O", 0.0281, 0.5112, 0.9637], ["O", 0.6198, 0.0293, 0.7441], ["O", 0.155, 0.8526, 0.9646], ["Mg", 0.74, 0.6641, 0.6818], ["O", 0.7328, 0.2727, 0.81], ["O", 0.1554, 0.3201, 0.6428], ["Si", 0.0185, 0.8633, 0.9503]]}, "structure_after_r2scan": {"lattice_angstrom": [[9.228, 5.328, 0.0], [-9.228, 5.328, 0.0], [0.0, 0.0, 45.201]], "sites_fractional": [["Si", 0.0053, 0.4985, 0.6066], ["Si", 0.1642, 0.8315, 0.6092], ["Si", 0.9982, 0.9964, 0.6047], ["Si", 0.1612, 0.3269, 0.607], ["Si", 0.3379, 0.668, 0.6057], ["Si", 0.3268, 0.1613, 0.6078], ["Si", 0.4921, 0.4966, 0.607], ["Si", 0.6683, 0.8319, 0.6033], ["Si", 0.502, 0.9984, 0.6044], ["Si", 0.671, 0.3318, 0.6079], ["Si", 0.8313, 0.6627, 0.608], ["Si", 0.8328, 0.1638, 0.6047], ["C", 0.1702, 0.6691, 0.5934], ["C", 0.3328, 0.9985, 0.5941], ["C", 0.1663, 0.1641, 0.592], ["C", 0.3288, 0.4966, 0.5923], ["C", 0.5014, 0.833, 0.5907], ["C", 0.4986, 0.3302, 0.5957], ["C", 0.6634, 0.6613, 0.5933], ["C", 0.8346, 0.9989, 0.5909], ["C", 0.6668, 0.1665, 0.5918], ["C", 0.8349, 0.4983, 0.5934], ["C", 0.9976, 0.8287, 0.5925], ["C", 0.9983, 0.3299, 0.5922], ["Si", 0.1673, 0.6678, 0.5512], ["Si", 0.3326, 0.9995, 0.5512], ["Si", 0.167, 0.1664, 0.5506], ["Si", 0.3321, 0.4992, 0.5507], ["Si", 0.4999, 0.8331, 0.5497], ["Si", 0.4994, 0.3324, 0.5516], ["Si", 0.6661, 0.6653, 0.5509], ["Si", 0.8341, 0.0001, 0.5498], ["Si", 0.667, 0.1673, 0.5503], ["Si", 0.8337, 0.4998, 0.5513], ["Si", 0.9995, 0.8317, 0.551], ["Si", 0.9996, 0.3327, 0.5506], ["C", 0.1667, 0.5, 0.5368], ["C", 0.3333, 0.8333, 0.5368], ["C", 0.1667, 1.0, 0.5368], ["C", 0.3333, 0.3333, 0.5368], ["C", 0.5, 0.6667, 0.5368], ["C", 0.5, 0.1667, 0.5368], ["C", 0.6667, 0.5, 0.5368], ["C", 0.8333, 0.8333, 0.5368], ["C", 0.6667, 1.0, 0.5368], ["C", 0.8333, 0.3333, 0.5368], ["C", 0.0, 0.6667, 0.5368], ["C", 0.0, 0.1667, 0.5368], ["Si", 0.1667, 0.5, 0.4949], ["Si", 0.3333, 0.8333, 0.4949], ["Si", 0.1667, 1.0, 0.4949], ["Si", 0.3333, 0.3333, 0.4949], ["Si", 0.5, 0.6667, 0.4949], ["Si", 0.5, 0.1667, 0.4949], ["Si", 0.6667, 0.5, 0.4949], ["Si", 0.8333, 0.8333, 0.4949], ["Si", 0.6667, 1.0, 0.4949], ["Si", 0.8333, 0.3333, 0.4949], ["Si", 0.0, 0.6667, 0.4949], ["Si", 0.0, 0.1667, 0.4949], ["C", 0.1667, 0.6667, 0.4809], ["C", 0.3333, 0.0, 0.4809], ["C", 0.1667, 0.1667, 0.4809], ["C", 0.3333, 0.5, 0.4809], ["C", 0.5, 0.8333, 0.4809], ["C", 0.5, 0.3333, 0.4809], ["C", 0.6667, 0.6667, 0.4809], ["C", 0.8333, 0.0, 0.4809], ["C", 0.6667, 0.1667, 0.4809], ["C", 0.8333, 0.5, 0.4809], ["C", 0.0, 0.8333, 0.4809], ["C", 0.0, 0.3333, 0.4809], ["Si", 0.1667, 0.6667, 0.4392], ["Si", 0.3333, 0.0, 0.4392], ["Si", 0.1667, 0.1667, 0.4392], ["Si", 0.3333, 0.5, 0.4392], ["Si", 0.5, 0.8333, 0.4392], ["Si", 0.5, 0.3333, 0.4392], ["Si", 0.6667, 0.6667, 0.4392], ["Si", 0.8333, 0.0, 0.4392], ["Si", 0.6667, 0.1667, 0.4392], ["Si", 0.8333, 0.5, 0.4392], ["Si", 0.0, 0.8333, 0.4392], ["Si", 0.0, 0.3333, 0.4392], ["C", 1.0, 0.5, 0.4254], ["C", 0.1667, 0.8333, 0.4254], ["C", 0.0, 0.0, 0.4254], ["C", 0.1667, 0.3333, 0.4254], ["C", 0.3333, 0.6667, 0.4254], ["C", 0.3333, 0.1667, 0.4254], ["C", 0.5, 0.5, 0.4254], ["C", 0.6667, 0.8333, 0.4254], ["C", 0.5, 1.0, 0.4254], ["C", 0.6667, 0.3333, 0.4254], ["C", 0.8333, 0.6667, 0.4254], ["C", 0.8333, 0.1667, 0.4254], ["Si", 1.0, 0.5, 0.3835], ["Si", 0.1667, 0.8333, 0.3835], ["Si", 0.0, 0.0, 0.3835], ["Si", 0.1667, 0.3333, 0.3835], ["Si", 0.3333, 0.6667, 0.3835], ["Si", 0.3333, 0.1667, 0.3835], ["Si", 0.5, 0.5, 0.3835], ["Si", 0.6667, 0.8333, 0.3835], ["Si", 0.5, 1.0, 0.3835], ["Si", 0.6667, 0.3333, 0.3835], ["Si", 0.8333, 0.6667, 0.3835], ["Si", 0.8333, 0.1667, 0.3835], ["C", 0.1667, 0.6667, 0.3695], ["C", 0.3333, 0.0, 0.3695], ["C", 0.1667, 0.1667, 0.3695], ["C", 0.3333, 0.5, 0.3695], ["C", 0.5, 0.8333, 0.3695], ["C", 0.5, 0.3333, 0.3695], ["C", 0.6667, 0.6667, 0.3695], ["C", 0.8333, 0.0, 0.3695], ["C", 0.6667, 0.1667, 0.3695], ["C", 0.8333, 0.5, 0.3695], ["C", 0.0, 0.8333, 0.3695], ["C", 0.0, 0.3333, 0.3695], ["H", 0.1667, 0.6667, 0.3458], ["H", 0.3333, 0.0, 0.3458], ["H", 0.1667, 0.1667, 0.3458], ["H", 0.3333, 0.5, 0.3458], ["H", 0.5, 0.8333, 0.3458], ["H", 0.5, 0.3333, 0.3458], ["H", 0.6667, 0.6667, 0.3458], ["H", 0.8333, 0.0, 0.3458], ["H", 0.6667, 0.1667, 0.3458], ["H", 0.8333, 0.5, 0.3458], ["H", 0.0, 0.8333, 0.3458], ["H", 0.0, 0.3333, 0.3458], ["Si", 0.0021, 0.5008, 0.9996], ["Si", 0.1675, 0.8369, 0.0013], ["Si", 0.0014, 0.0026, 0.0019], ["Si", 0.165, 0.3353, 0.9982], ["Si", 0.3296, 0.6655, 0.0002], ["Si", 0.3303, 0.1716, 0.0001], ["Si", 0.501, 0.5044, 0.0011], ["Si", 0.668, 0.8288, 0.9992], ["Si", 0.4988, 0.9984, 0.0012], ["Si", 0.6655, 0.3356, 0.9981], ["Si", 0.8413, 0.6732, 0.0003], ["Si", 0.8295, 0.1658, 0.998], ["C", 0.1666, 0.6691, 0.0142], ["C", 0.3335, 0.004, 0.0141], ["C", 0.1653, 0.1705, 0.014], ["C", 0.3324, 0.5011, 0.014], ["C", 0.5006, 0.8306, 0.0131], ["C", 0.4999, 0.3366, 0.0136], ["C", 0.6707, 0.667, 0.0139], ["C", 0.8313, 0.9997, 0.0126], ["C", 0.6663, 0.1684, 0.0133], ["C", 0.8348, 0.5019, 0.0121], ["C", 0.0022, 0.837, 0.0157], ["C", 0.9971, 0.3318, 0.0131], ["Si", 0.1666, 0.667, 0.0558], ["Si", 0.3332, 0.001, 0.0557], ["Si", 0.1666, 0.1679, 0.0557], ["Si", 0.3327, 0.4998, 0.0556], ["Si", 0.5001, 0.8322, 0.0554], ["Si", 0.5, 0.3337, 0.0555], ["Si", 0.6676, 0.6666, 0.0558], ["Si", 0.8325, 0.9999, 0.0552], ["Si", 0.6671, 0.1675, 0.0552], ["Si", 0.8334, 0.4999, 0.055], ["Si", 0.0004, 0.8337, 0.0565], ["Si", 0.9991, 0.3325, 0.055], ["C", 0.1667, 0.5, 0.0695], ["C", 0.3333, 0.8333, 0.0695], ["C", 0.1667, 1.0, 0.0695], ["C", 0.3333, 0.3333, 0.0695], ["C", 0.5, 0.6667, 0.0695], ["C", 0.5, 0.1667, 0.0695], ["C", 0.6667, 0.5, 0.0695], ["C", 0.8333, 0.8333, 0.0695], ["C", 0.6667, 1.0, 0.0695], ["C", 0.8333, 0.3333, 0.0695], ["C", 0.0, 0.6667, 0.0695], ["C", 0.0, 0.1667, 0.0695], ["Si", 0.1667, 0.5, 0.1114], ["Si", 0.3333, 0.8333, 0.1114], ["Si", 0.1667, 1.0, 0.1114], ["Si", 0.3333, 0.3333, 0.1114], ["Si", 0.5, 0.6667, 0.1114], ["Si", 0.5, 0.1667, 0.1114], ["Si", 0.6667, 0.5, 0.1114], ["Si", 0.8333, 0.8333, 0.1114], ["Si", 0.6667, 1.0, 0.1114], ["Si", 0.8333, 0.3333, 0.1114], ["Si", 0.0, 0.6667, 0.1114], ["Si", 0.0, 0.1667, 0.1114], ["C", 0.1667, 0.6667, 0.1254], ["C", 0.3333, 0.0, 0.1254], ["C", 0.1667, 0.1667, 0.1254], ["C", 0.3333, 0.5, 0.1254], ["C", 0.5, 0.8333, 0.1254], ["C", 0.5, 0.3333, 0.1254], ["C", 0.6667, 0.6667, 0.1254], ["C", 0.8333, 0.0, 0.1254], ["C", 0.6667, 0.1667, 0.1254], ["C", 0.8333, 0.5, 0.1254], ["C", 0.0, 0.8333, 0.1254], ["C", 0.0, 0.3333, 0.1254], ["Si", 0.1667, 0.6667, 0.1671], ["Si", 0.3333, 0.0, 0.1671], ["Si", 0.1667, 0.1667, 0.1671], ["Si", 0.3333, 0.5, 0.1671], ["Si", 0.5, 0.8333, 0.1671], ["Si", 0.5, 0.3333, 0.1671], ["Si", 0.6667, 0.6667, 0.1671], ["Si", 0.8333, 0.0, 0.1671], ["Si", 0.6667, 0.1667, 0.1671], ["Si", 0.8333, 0.5, 0.1671], ["Si", 0.0, 0.8333, 0.1671], ["Si", 0.0, 0.3333, 0.1671], ["C", 1.0, 0.5, 0.1809], ["C", 0.1667, 0.8333, 0.1809], ["C", 0.0, 0.0, 0.1809], ["C", 0.1667, 0.3333, 0.1809], ["C", 0.3333, 0.6667, 0.1809], ["C", 0.3333, 0.1667, 0.1809], ["C", 0.5, 0.5, 0.1809], ["C", 0.6667, 0.8333, 0.1809], ["C", 0.5, 1.0, 0.1809], ["C", 0.6667, 0.3333, 0.1809], ["C", 0.8333, 0.6667, 0.1809], ["C", 0.8333, 0.1667, 0.1809], ["Si", 1.0, 0.5, 0.2228], ["Si", 0.1667, 0.8333, 0.2228], ["Si", 0.0, 0.0, 0.2228], ["Si", 0.1667, 0.3333, 0.2228], ["Si", 0.3333, 0.6667, 0.2228], ["Si", 0.3333, 0.1667, 0.2228], ["Si", 0.5, 0.5, 0.2228], ["Si", 0.6667, 0.8333, 0.2228], ["Si", 0.5, 1.0, 0.2228], ["Si", 0.6667, 0.3333, 0.2228], ["Si", 0.8333, 0.6667, 0.2228], ["Si", 0.8333, 0.1667, 0.2228], ["C", 0.1667, 0.6667, 0.2368], ["C", 0.3333, 0.0, 0.2368], ["C", 0.1667, 0.1667, 0.2368], ["C", 0.3333, 0.5, 0.2368], ["C", 0.5, 0.8333, 0.2368], ["C", 0.5, 0.3333, 0.2368], ["C", 0.6667, 0.6667, 0.2368], ["C", 0.8333, 0.0, 0.2368], ["C", 0.6667, 0.1667, 0.2368], ["C", 0.8333, 0.5, 0.2368], ["C", 0.0, 0.8333, 0.2368], ["C", 0.0, 0.3333, 0.2368], ["H", 0.1667, 0.6667, 0.2604], ["H", 0.3333, 0.0, 0.2604], ["H", 0.1667, 0.1667, 0.2604], ["H", 0.3333, 0.5, 0.2604], ["H", 0.5, 0.8333, 0.2604], ["H", 0.5, 0.3333, 0.2604], ["H", 0.6667, 0.6667, 0.2604], ["H", 0.8333, 0.0, 0.2604], ["H", 0.6667, 0.1667, 0.2604], ["H", 0.8333, 0.5, 0.2604], ["H", 0.0, 0.8333, 0.2604], ["H", 0.0, 0.3333, 0.2604], ["Mg", 0.4775, 0.1479, 0.9491], ["Mg", 0.7646, 0.1291, 0.7136], ["O", 0.0033, 0.033, 0.7442], ["O", 0.4634, 0.4922, 0.6436], ["O", 0.6777, 0.5835, 0.9208], ["O", 0.6421, 0.9735, 0.6872], ["O", 0.5292, 0.0639, 0.8605], ["O", 0.7662, 0.0321, 0.8038], ["O", 0.2669, 0.2861, 0.9026], ["O", 0.0157, 0.6598, 0.8909], ["Mg", 0.5392, 0.7309, 0.8764], ["Mg", 0.0881, 0.1207, 0.9261], ["O", 0.3678, 0.7298, 0.8589], ["Si", 0.1632, 0.4985, 0.948], ["O", 0.917, 0.8717, 0.7958], ["O", 0.922, 0.6809, 0.7057], ["Mg", 0.4768, 0.8444, 0.9381], ["O", 0.4863, 0.9874, 0.9658], ["O", 0.6799, 0.3209, 0.6439], ["O", 0.4607, 0.509, 0.8665], ["Si", 0.4227, 0.6005, 0.6646], ["Mg", 0.226, 0.6508, 0.7651], ["O", 0.0115, 0.9927, 0.9655], ["N", 0.9218, 0.1239, 0.9068], ["O", 0.5014, 0.4585, 0.7497], ["O", 0.6342, 0.4422, 0.6909], ["O", 0.3772, 0.8783, 0.7696], ["Mg", 0.4663, 0.0111, 0.6822], ["O", 0.6082, 0.4198, 0.812], ["O", 0.6759, 0.8496, 0.6396], ["O", 0.5091, 0.6981, 0.9185], ["Mg", 0.3178, 0.2763, 0.7597], ["O", 0.0248, 0.5019, 0.6418], ["O", 0.1979, 0.3381, 0.8475], ["O", 0.7349, 0.4391, 0.8724], ["N", 0.2541, 0.2673, 0.7168], ["O", 0.2125, 0.6149, 0.8081], ["Mg", 0.7594, 0.859, 0.8203], ["O", 0.5533, 0.6653, 0.6882], ["N", 0.155, 0.8437, 0.6475], ["Si", 0.0494, 0.9969, 0.7765], ["Si", 0.0458, 0.4991, 0.8156], ["O", 0.3715, 0.8988, 0.9066], ["O", 0.7371, 0.8892, 0.8651], ["O", 0.4042, 0.6961, 0.7413], ["O", 0.373, 0.6846, 0.6416], ["Si", 0.8051, 0.1597, 0.9257], ["O", 0.3142, 0.4367, 0.7958], ["O", 0.6623, 0.8024, 0.9626], ["Mg", 0.0024, 0.3492, 0.8868], ["O", 0.3492, 0.8887, 0.7136], ["O", 0.0414, 0.9079, 0.9175], ["O", 0.4278, 0.1605, 0.7571], ["Mg", 0.6036, 0.0487, 0.7865], ["O", 0.6106, 0.1988, 0.6985], ["Si", 0.1663, 0.3068, 0.8103], ["Si", 0.9108, 0.5317, 0.7223], ["O", 0.6386, 0.0352, 0.9149], ["Si", 0.1352, 0.9847, 0.6579], ["Mg", 0.3512, 0.3569, 0.9413], ["Mg", 0.0247, 0.8447, 0.8762], ["O", 0.4209, 0.0505, 0.8081], ["O", 0.1661, 0.8796, 0.8426], ["Mg", 0.2237, 0.7002, 0.8912], ["O", 0.5189, 0.1975, 0.909], ["O", 0.9947, 0.4858, 0.8511], ["N", 0.1721, 0.3507, 0.9601], ["Mg", 0.9896, 0.6387, 0.6643], ["Si", 0.331, 0.3411, 0.8695], ["N", 0.1556, 0.9188, 0.77], ["Si", 0.8467, 0.1919, 0.8183], ["Si", 0.0841, 0.1317, 0.7143], ["O", 0.8146, 0.1392, 0.6413], ["O", 0.8751, 0.6792, 0.8464], ["O", 0.5024, 0.5208, 0.9641], ["Si", 0.5115, 0.0531, 0.8956], ["O", 0.651, 0.3284, 0.9625], ["O", 0.8718, 0.7066, 0.9641], ["Mg", 0.1244, 0.8296, 0.7252], ["Mg", 0.7589, 0.4225, 0.7884], ["O", 0.3293, 0.1846, 0.9638], ["O", 0.5278, 0.9959, 0.6409], ["Si", 0.3363, 0.0118, 0.7759], ["Mg", 0.2939, 0.3122, 0.6713], ["Mg", 0.5314, 0.5241, 0.7896], ["O", 0.9554, 0.5627, 0.7993], ["O", 0.819, 0.1519, 0.9618], ["Mg", 0.5478, 0.2333, 0.8356], ["O", 0.7779, 0.4415, 0.7458], ["N", 0.1531, 0.1528, 0.7967], ["Mg", 0.4086, 0.5291, 0.7219], ["O", 0.37, 0.2307, 0.853], ["O", 0.0051, 0.995, 0.641], ["Si", 0.6053, 0.656, 0.9396], ["O", 0.2924, 0.1405, 0.6459], ["O", 0.8769, 0.1754, 0.8535], ["N", 0.8845, 0.4201, 0.6923], ["O", 0.2825, 0.4962, 0.6844], ["Mg", 0.5672, 0.335, 0.7302], ["O", 0.5832, 0.6753, 0.8195], ["O", 0.1069, 0.9986, 0.6932], ["O", 0.8281, 0.6548, 0.6441], ["Mg", 0.0443, 0.3691, 0.6726], ["Mg", 0.3584, 0.8978, 0.8415], ["Si", 0.4521, 0.866, 0.7376], ["Mg", 0.1905, 0.0726, 0.8368], ["Mg", 0.3715, 0.596, 0.8291], ["O", 0.0156, 0.0205, 0.8616], ["Mg", 0.6481, 0.5464, 0.8464], ["O", 0.3099, 0.6529, 0.963], ["O", 0.1639, 0.5143, 0.9126], ["Si", 0.7085, 0.3494, 0.6797], ["Si", 0.6753, 0.9891, 0.6534], ["Si", 0.8999, 0.5621, 0.8659], ["Si", 0.8824, 0.0417, 0.8732], ["Mg", 0.0164, 0.7672, 0.8108], ["O", 0.8393, 0.3172, 0.9142], ["O", 0.0731, 0.6142, 0.7372], ["N", 0.0148, 0.3282, 0.8056], ["O", 0.9672, 0.1748, 0.7008], ["Mg", 0.7046, 0.402, 0.9175], ["O", 0.0265, 0.505, 0.9637], ["O", 0.6162, 0.9995, 0.7442], ["O", 0.153, 0.8427, 0.9649], ["Mg", 0.7276, 0.6477, 0.6821], ["O", 0.7298, 0.2439, 0.8097], ["O", 0.1497, 0.3113, 0.6424], ["Si", 0.0158, 0.8502, 0.9505]]}, "definitions": "The barrier for holes is the channel's valence edge less the insulator's, and that for electrons is the insulator's conduction edge less the channel's. By our own rule, the glass's valence edge passes over one filled level for every 20 anions, which in oxides usually puts it 0.2 to 0.7 eV under the highest, and with nitrogen can put it further. Its conduction edge passes over up to as many empty levels that are spread over fewer than ten atoms.", "run_times": ["r²SCAN and HSE06 on the channel's crystal (8 atoms): 8 s on 16 vCPUs (Intel Xeon).", "melt, quench and vibrations of the glass with PET-MAD, 6 runs (128 atoms): 2,172 to 3,231 s each on 4 vCPUs (AMD EPYC).", "r²SCAN relaxation of the glass in the DFT code, 6 runs (128 atoms): 153 to 487 s each on 16 vCPUs (AMD EPYC, Intel Xeon).", "levels of the glass in the DFT code, once with HSE06 and twice with dielectric-dependent PBE0, 6 runs (128 atoms): 272 to 556 s each on 16 vCPUs (AMD EPYC).", "melt and quench of the insulator on the channel with PET-MAD, 10 runs (296 atoms): 1,374 to 2,069 s each on 16 vCPUs (AMD EPYC).", "r²SCAN relaxation of the stack in the DFT code, 10 runs (392 atoms): 215 to 770 s each on 16 vCPUs (AMD EPYC, Intel Xeon)."]}